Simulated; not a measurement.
{"formula": "GdOs2CP", "space_group": "Cmcm", "property": "band gap", "method": {"name": "HSE06, without phonons or spin–orbit coupling", "program": "dft", "known_error": "In our tests HSE06 closed several narrow gaps, of up to 0.3 eV, and an optical one of 0.75 eV. A zero can also be false where the real crystal has a lower symmetry."}, "notes": ["The run keeps the crystal's symmetry, so it could miss a gap that needs orbitals or charges to order.", "The remaining notes are on the crystal's structure and ground state.", "r²SCAN can choose the wrong magnetic order in a metal."], "values": {"band_gap_eV": 0.0}, "structure": {"cell": {"a": 3.844, "b": 11.034, "c": 7.037}, "sites": [["Gd", "4c", 0, 0.4552, 0.25], ["Os", "8f", 0, 0.1667, 0.0532], ["C", "4a", 0, 0, 0], ["P", "4c", 0, 0.7303, 0.25]], "relaxed_in": "r²SCAN", "starting_structure": "a calculated one from the Open Quantum Materials Database"}, "ground_state": {"method": "r²SCAN", "program": "dft", "energy_above_hull_meV_per_atom": 152, "band_gap_eV": 0.0, "band_gap_with_spin_orbit_eV": 0.0, "magnetic_order": "antiferromagnetic"}, "run_times": {"this_property": ["HSE06 single point with band energies, 2 runs (10 atoms, 96 k-points, spin-polarised): 4.9 min (bands at 7 k-points) and 5.8 min (bands at 8 k-points) on 16 vCPUs (AMD EPYC).", "PBEsol+U single point, 2 runs (10 atoms, 24 k-points, spin-polarised): 12 s each on 4 vCPUs (AMD EPYC).", "PBEsol+U search for the lowest filling of the orbitals (10 atoms, 24 k-points, spin-polarised, light settings): 11 s on 4 vCPUs (AMD EPYC).", "Together these used 2.9 vCPU-hours."]}}